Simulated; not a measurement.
{"formula": "In2SiTe", "space_group": "I-42d", "property": "orbital make-up of the electronic states", "method": {"name": "r²SCAN+rVV10, with Löwdin's projections of the states", "program": "our DFT code", "known_error": "In our tests on 61 crystals, our DFT code and VASP agreed within 0.05 eV on a centre and 1 point on a share nine times in ten, but another choice of orbitals often changes a share by 10 to 60% of itself, and typically moves a centre by 0.1 eV, or by 0.3 for an early metal's d and 0.7 for a metal's p."}, "notes": ["Our DFT code projects the states on free atoms' orbitals, made orthogonal by Löwdin's method, and our own script averages over energy, so counts and shares are approximate.", "A shell's centre is the mean energy of the middle 80% of its filled states, over all its element's atoms, and its marks are the means around their 10% and 90% points. Its count includes its share of the bonds, so a formally empty shell has one too.", "Energies are from the valence-band top, and states are counted down to −17 eV. A shell may have gaps between its marks, so its centre is a mean and needn't be a level. Weight in a distant band can pull a mark far out, and the centre too.", "The shares of the highest filled and the lowest empty state are means over any states that are degenerate with them. Those within 0.3 eV can differ, since a flatter band nearby can outweigh that state.", "The rest of the states lies in shells that aren't named, such as most elements' outer s, or in no orbital, as between the atoms.", "These states are calculated without spin–orbit coupling, which would split In 5p and Te 5p.", "The remaining notes are on the crystal's structure and ground state.", "Without spin–orbit coupling, a narrow gap in r²SCAN+rVV10 of a compound of Sb, Te, Hg or Tl can be too wide as well as too narrow.", "With spin–orbit coupling a gap in r²SCAN+rVV10 is usually too narrow, so it needn't be nearer the real one than the gap without."], "caution": "Some of these results are doubtful; see the notes after them.", "structure": {"cell": {"a": 6.312, "c": 12.643}, "sites": [["In", "8d", 0.2011, 0.25, 0.125], ["Si", "4a", 0, 0, 0], ["Te", "4b", 0, 0, 0.5]], "relaxed_in": "r²SCAN+rVV10", "starting_structure": "a calculated one from the Alexandria database"}, "values": {"filled_shells": {"In 5s": {"electrons_per_atom": 1.1, "centre_eV": -5.67, "lower_mark_eV": -9.3, "upper_mark_eV": -2.4}, "In 5p": {"electrons_per_atom": 1.7, "centre_eV": null, "lower_mark_eV": null, "upper_mark_eV": -0.9}, "Si 3p": {"electrons_per_atom": 3.0, "centre_eV": -2.27, "lower_mark_eV": -5.7, "upper_mark_eV": -0.6}, "Te 5s": {"electrons_per_atom": 1.7, "centre_eV": -11.38, "lower_mark_eV": -12.0, "upper_mark_eV": -8.7}, "Te 5p": {"electrons_per_atom": 4.3, "centre_eV": -2.83, "lower_mark_eV": -5.4, "upper_mark_eV": -1.1}}, "shares_within_0.3_eV_of_the_valence_band_top_percent": {"Si 3p": 43, "Te 5p": 35, "In 5p": 17, "In 5s": 3, "the rest": 2}, "shares_within_0.3_eV_of_the_conduction_band_bottom_percent": {"In 5s": 47, "Te 5s": 12, "In 5p": 10, "Te 5p": 5, "Si 3p": 5, "the rest": 21}, "shares_of_the_highest_filled_state_percent": {"Si 3p": 43, "Te 5p": 40, "In 5p": 12, "In 5s": 3, "the rest": 2}, "shares_of_the_lowest_empty_state_percent": {"In 5s": 53, "Te 5s": 14, "In 5p": 9, "the rest": 24}}, "ground_state": {"method": "r²SCAN+rVV10", "program": "our DFT code", "energy_above_hull_meV_per_atom": 81, "magnetic_order": "none"}, "notes_on_the_results": {"notes": ["Part of In 5p lies far down, among the s bands, which pull its lower mark down to −9.8 eV, and can pull its centre too, which comes out at −3.52 eV, so neither is given as a value.", "At the conduction-band bottom the band is so light that few k-points lie near it, so the shares within 0.3 eV of it may be off by 10 points."]}, "run_times": {"this_property": ["Our DFT code, r²SCAN+rVV10 single point with density of states (8 atoms, 5×5×5 k-mesh, 10×10×10 k-mesh for the density of states): 20 s on 16 vCPUs (AMD EPYC)."]}}